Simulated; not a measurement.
{"formula": "MgZn6Mn12O24", "space_group": "P1", "property": "effective masses", "method": {"name": "r²SCAN+U without spin–orbit coupling or phonons, as the bare bands' conductivity masses, averaged over each edge's carriers at 300 K", "program": "The DFT code and BoltzTraP2 26.3.1"}, "notes": ["A carrier's mass is the harmonic mean over directions.", "The distance to the next band is the least at one k-point, among the states within 0.1 eV of the edge.", "A density-of-states mass is that of one band with both spins which would hold as many carriers.", "The moments are held in their order, which a real crystal may have lost at 300 K. Another order, even of nearly the same energy, can halve or double a heavy mass.", "Values are capped at 50 mₑ. A heavier mass is only rough, and the interpolation's noise can make it far too light.", "These masses can depend strongly on the U, and with the same U two codes differed by a quarter in one of our tests. Real carriers in such a crystal may hop as small polarons, which are left out.", "Coordinates of k are in the reciprocal axes of the conventional cell.", "The remaining notes are on the crystal's structure and ground state.", "In our tests on oxides, the gap in r²SCAN with a U missed measured ones by 0.5 eV on average, and was about as often too wide as too narrow.", "r²SCAN+U can choose the wrong magnetic order, or give one to a crystal that really has none."], "caution": "Some of these results are doubtful; see the notes after them.", "values": {"electron_mass_mₑ": 4.3, "electron_masses_by_direction_mₑ": {"at 7° from [110]": 2.1, "at 9° from [1−10]": 4.5, "normal to the ab plane": "over 50"}, "electron_density_of_states_mass_mₑ": 2.5, "effective_density_of_conduction_states_at_300_K_per_cm3": 9.9e+19, "conduction_bottom_at": "zone-boundary point k = (0.5, 0, 0)", "distance_to_the_next_conduction_band_of_its_spin_eV": 0.24, "distance_to_the_conduction_bottom_of_the_other_spin_eV": 0.13, "hole_mass_mₑ": 3.0, "hole_masses_by_direction_mₑ": {"at 16° from the normal to the ac plane": 1.1, "at 15° from a": 9.5, "normal to the ab plane": "over 50"}, "hole_density_of_states_mass_mₑ": 3.5, "effective_density_of_valence_states_at_300_K_per_cm3": 1.6e+20, "valence_top_at": "zone-boundary point k = (0, 0, 0.5)", "distance_to_the_next_valence_band_of_its_spin_eV": 0.24, "distance_to_the_valence_top_of_the_other_spin_eV": 0.07}, "structure": {"cell": {"a": 5.888, "b": 6.079, "c": 14.736, "alpha": 93.85, "beta": 92.09, "gamma": 117.29}, "sites": [["Mg", "1a", -0.0051, -0.0023, -0.0008], ["Zn", "1a", 0.4099, 0.2057, 0.9363], ["Zn", "1a", 0.6331, 0.8279, 0.2908], ["Zn", "1a", 0.6539, 0.8221, 0.662], ["Zn", "1a", 0.9609, 0.4881, 0.3796], ["Zn", "1a", 0.9812, 0.4954, 0], ["Zn", "1a", 0.9963, 0.4862, 0.6172], ["Mn", "1a", 0.1082, 0.8154, 0.1759], ["Mn", "1a", 0.1235, 0.3268, 0.174], ["Mn", "1a", 0.3061, 0.1647, 0.3343], ["Mn", "1a", 0.3288, 0.1698, 0.707], ["Mn", "1a", 0.3544, 0.6893, 0.8314], ["Mn", "1a", 0.4777, 0.9784, 0.498], ["Mn", "1a", 0.479, 0.4833, 0.4991], ["Mn", "1a", 0.5471, 0.8036, 0.051], ["Mn", "1a", 0.625, 0.3207, 0.1631], ["Mn", "1a", 0.8525, 0.6768, 0.825], ["Mn", "1a", 0.856, 0.178, 0.8254], ["Mn", "1a", 0.9766, 0.9775, 0.4987], ["O", "1a", 0.0515, 0.5108, 0.754], ["O", "1a", 0.1361, 0.302, 0.9226], ["O", "1a", 0.1524, 0.8462, 0.4199], ["O", "1a", 0.1695, 0.3235, 0.4142], ["O", "1a", 0.166, 0.8276, 0.9119], ["O", "1a", 0.2315, 0.6185, 0.1073], ["O", "1a", 0.3078, 0.1319, 0.569], ["O", "1a", 0.3334, 0.1639, 0.0763], ["O", "1a", 0.3391, 0.6506, 0.5729], ["O", "1a", 0.4315, 0.9938, 0.2483], ["O", "1a", 0.4531, 0.4702, 0.2376], ["O", "1a", 0.5254, 0.5391, 0.7599], ["O", "1a", 0.537, 0.0095, 0.7556], ["O", "1a", 0.6072, 0.311, 0.4162], ["O", "1a", 0.6538, 0.8384, 0.4225], ["O", "1a", 0.6531, 0.8416, 0.92], ["O", "1a", 0.7323, 0.3819, 0.8948], ["O", "1a", 0.7954, 0.6457, 0.5746], ["O", "1a", 0.8072, 0.1228, 0.5739], ["O", "1a", 0.817, 0.1787, 0.0896], ["O", "1a", 0.8355, 0.7027, 0.0796], ["O", "1a", 0.9199, 0.4853, 0.2447], ["O", "1a", 0.9757, 0.9729, 0.7605], ["O", "1a", 0.9983, 0.0265, 0.2445]], "relaxed_in": "r²SCAN+U (U = 1.7 eV on Mn)", "starting_structure": "a calculated one from the Materials Project"}, "ground_state": {"method": "r²SCAN+U", "program": "dft", "energy_above_hull_meV_per_atom": 77, "magnetic_order": "ferrimagnetic"}, "notes_on_the_results": {"notes": ["Electrons, whose edge lies at the zone-boundary point k = (0.5, 0, 0): 2.09 mₑ at 7° from [110], 4.50 at 9° from [1−10] and 310 normal to the ab plane, with a harmonic mean of 4.27. Their density-of-states mass, that of one band with both spins which would hold as many carriers as all their valleys do, is 2.50 mₑ. At the edge's own wavevector, the next band of its spin lies 0.34 eV higher. Among the states within 0.1 eV of the edge, that vertical distance falls to about 0.24 eV. The other spin's edge lies about 0.13 eV higher.", "Holes, whose edge lies at the zone-boundary point k = (0, 0, 0.5): 1.13 mₑ at 16° from the normal to the ac plane, 9.52 at 15° from a and 2200 normal to the ab plane, with a harmonic mean of 3.02. Their density-of-states mass, that of one band with both spins which would hold as many carriers as all their valleys do, is 3.50 mₑ. At the edge's own wavevector, the next band of its spin lies 0.35 eV lower. Among the states within 0.1 eV of the edge, that vertical distance falls to about 0.24 eV. The other spin's edge lies about 0.07 eV lower.", "HSE06 puts the valence top at Γ, so the holes' masses may differ from these.", "The gap of these bands, 0.83 eV, is well under HSE06's, 2.20, but HSE06 can overstate the gaps of such compounds, so either may be the nearer."], "on_the_method": {"known_error": "We have no test on magnets or on bands as narrow as its electrons' and holes', whose masses depend strongly on the functional and the U, and whose real carriers often hop as small polarons."}}, "run_times": {"this_property": ["r²SCAN+U single point with band energies, 7 runs (43 atoms, 96 k-points, spin-polarised): from 3.1 min (bands at 160 k-points) to 7.0 min (bands at 147 k-points) on 16 vCPUs, summing to 36 min.", "BoltzTraP2, band interpolation and Boltzmann transport (43 atoms, 13 bands, 325 irreducible k-points): 5 s on 4 vCPUs (AMD EPYC).", "Together these used 9.7 vCPU-hours."]}}